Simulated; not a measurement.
{"formula": "C12H10Cl2N2O2", "space_group": "P-1", "property": "band gap", "method": {"name": "HSE06, without phonons or spin–orbit coupling, but for the values that name the coupling", "program": "dft", "known_error": "In our tests on crystals of molecules or rare-gas atoms, HSE06's gap was 2 to 4.6 eV narrower than our G₀W₀'s and 3.8 narrower than one measured band gap, though 0.3 above one edge of absorption."}, "notes": ["Coordinates of k are in the reciprocal axes of the conventional cell."], "values": {"band_gap_eV": 4.38, "gap_type": "direct", "valence_top_at": "zone-boundary point k = (0.5, 0.5, 0.5)", "conduction_bottom_at": "zone-boundary point k = (0.5, 0.5, 0.5)", "least_direct_gap_eV": 4.38, "band_gap_with_spin_orbit_eV": 4.38}, "structure": {"cell": {"a": 8.01, "b": 8.227, "c": 10.08, "alpha": 77.03, "beta": 84.35, "gamma": 67.74}, "sites": [["C", "2i", 0.0322, 0.2909, 0.4431], ["C", "2i", 0.0381, 0.1503, 0.1576], ["C", "2i", 0.0426, 0.7239, 0.0763], ["C", "2i", 0.0782, 0.811, 0.9485], ["C", "2i", 0.1072, 0.325, 0.8987], ["C", "2i", 0.188, 0.1991, 0.1346], ["C", "2i", 0.2225, 0.2857, 0.0052], ["C", "2i", 0.3006, 0.0624, 0.3558], ["C", "2i", 0.3517, 0.8522, 0.5442], ["C", "2i", 0.4199, 0.8903, 0.4099], ["C", "2i", 0.4245, 0.686, 0.6487], ["C", "2i", 0.4185, 0.2073, 0.6566], ["H", "2i", 0.0105, 0.0802, 0.2569], ["H", "2i", 0.0129, 0.3246, 0.543], ["H", "2i", 0.0712, 0.3905, 0.3703], ["H", "2i", 0.092, 0.7129, 0.5889], ["H", "2i", 0.1371, 0.3892, 0.7979], ["H", "2i", 0.1946, 0.85, 0.9314], ["H", "2i", 0.3497, 0.6999, 0.7444], ["H", "2i", 0.3958, 0.1378, 0.7605], ["H", "2i", 0.4165, 0.5719, 0.615], ["H", "2i", 0.4337, 0.3455, 0.3334], ["O", "2i", 0.3104, 0.1666, 0.2337], ["O", "2i", 0.3082, 0.3545, 0.6064], ["N", "2i", 0.1773, 0.1183, 0.4514], ["N", "2i", 0.2059, 0.9892, 0.5682], ["Cl", "2i", 0.1865, 0.6768, 0.2094], ["Cl", "2i", 0.4124, 0.3407, 0.9759]], "relaxed_in": "r²SCAN+rVV10", "starting_structure": "a measured one from the Crystallography Open Database"}, "ground_state": {"method": "r²SCAN+rVV10", "program": "dft", "energy_above_hull_meV_per_atom": 356, "band_gap_eV": 3.45, "magnetic_order": "none"}, "notes_on_the_results": {"notes": ["The valence bands are as high at the zone-boundary point k = (0.5, 0.5, 0), to within 0.01 eV.", "Spin–orbit coupling doesn't change the gap in r²SCAN on this structure, and so is taken not to change HSE06's."]}, "run_times": {"this_property": ["HSE06 single point with band energies (56 atoms, 12 k-points, bands at 6 k-points): 55 s on 32 vCPUs (Intel Xeon).", "r²SCAN single point, 2 runs (56 atoms): 6 s (18 k-points) and 32 s (75 k-points) on 16 vCPUs.", "r²SCAN single point with band energies, 3 runs (56 atoms, 18 k-points): from 17 s (bands at 15 k-points) to 51 s (bands at 98 k-points) on 16 vCPUs (Intel Xeon), summing to 90 s.", "r²SCAN+SOC single point with band energies (56 atoms, 18 k-points, with a search for the band edges over many further k-points): 44 s on 16 vCPUs (Intel Xeon).", "Together these used 75 vCPU-minutes.", "Of these, the runs added for a study of the band edges with spin–orbit coupling (methods run: r²SCAN, r²SCAN+SOC) used 46 vCPU-minutes.", "A calculation may also rest on runs that weren't added for it."]}}